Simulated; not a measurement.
{"formula": "BaNb2N4", "space_group": "Cc", "property": "electronic permittivity and Born charges", "method": {"name": "HSE06 perturbation theory, with the ions held, on the structure from r²SCAN", "program": "dft", "known_error": "In our tests of HSE06 on 19 crystals without moments, the electronic permittivity was typically 2% from the measured one, and at worst 35% too low."}, "notes": ["The indices and the reflectance, at normal incidence, hold well below the gap and above the vibrations, and the polarisability is by Clausius and Mossotti's relation. A single permittivity is a mean over directions, and the single index and the reflectance follow from the mean electronic permittivity. The principal indices are listed lowest first, and the birefringence is their spread.", "Tensors have x along a and y in the plane of a and b, and a Born tensor is that of the atom at its site's listed position, with a row for each direction of the field. An element's sites are numbered in the structure's order.", "The structure's stability wasn't tested in HSE06.", "The remaining notes are on the crystal's structure and ground state.", "The gap in r²SCAN is typically 20 to 30% too narrow, by our tests."], "caution": "The crystal's structure or ground state is in some doubt; see the notes after the results.", "structure": {"cell": {"a": 8.488, "b": 13.974, "c": 6.138, "beta": 131.95}, "sites": [["Ba", "4a", 0, 0.1119, 0], ["Nb", "4a", 0.0862, 0.434, 0.7218], ["Nb", "4a", 0.2708, 0.2239, 0.7625], ["N", "4a", 0.0292, 0.2394, 0.3504], ["N", "4a", 0.197, 0.4816, 0.5495], ["N", "4a", 0.2236, 0.3169, 0.9425], ["N", "4a", 0.2859, 0.0954, 0.912]], "relaxed_in": "r²SCAN", "starting_structure": "a calculated one from the Alexandria database"}, "values": {"electronic_permittivity": 5.5, "refractive_index": 2.35, "principal_refractive_indices": [2.228, 2.395, 2.412], "birefringence": 0.184, "reflectance_below_the_gap": 0.162, "electronic_polarisability_Å3_per_formula_unit": 19.4, "electronic_permittivity_tensor": [[5.18, 0, 0.37], [0, 5.73, 0], [0.37, 0, 5.6]], "born_charges_e": [{"site": "Ba", "mean": 2.76, "tensor": [[2.94, -0.03, -0.31], [0.16, 2.38, 0.12], [-0.22, 0.3, 2.96]]}, {"site": "Nb1", "mean": 5.25, "tensor": [[4.27, -0.5, -0.7], [1.95, 5.81, 1.0], [-0.73, 0.41, 5.68]]}, {"site": "Nb2", "mean": 4.73, "tensor": [[4.54, -0.93, 2.21], [-0.71, 5.21, -0.26], [2.32, -1.33, 4.45]]}, {"site": "N1", "mean": -3.21, "tensor": [[-3.9, 1.15, -2.07], [0.45, -1.44, -0.2], [-1.79, 0.19, -4.28]]}, {"site": "N2", "mean": -3.55, "tensor": [[-3.49, -1.78, 2.17], [-2.27, -3.3, 2.31], [2.01, 2.08, -3.87]]}, {"site": "N3", "mean": -2.95, "tensor": [[-1.86, 1.74, 0.1], [1.67, -4.76, 0.06], [-0.46, 0.9, -2.22]]}, {"site": "N4", "mean": -3.03, "tensor": [[-2.48, 0.63, -1.41], [0.4, -3.9, 2.07], [-1.12, 1.4, -2.72]]}]}, "ground_state": {"method": "r²SCAN", "program": "dft", "energy_above_hull_meV_per_atom": 39, "magnetic_order": "none"}, "notes_on_the_results": {"notes": ["The remaining notes are on the crystal's structure and ground state.", "The crystal lies 39 meV per atom above another structure of this formula, one from the Materials Project in space group Pa-3."]}, "run_times": {"this_property": ["HSE06 single point (14 atoms, 3×3×3 k-mesh): 14 s on 16 vCPUs (Intel Xeon).", "HSE06 DFPT permittivity and Born charges with their ground state (14 atoms, 3×3×3 k-mesh, further k-points of its own for the field's response): 4.7 min on 16 vCPUs (Intel Xeon).", "Together these used 78 vCPU-minutes."]}}